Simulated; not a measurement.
{"series": "XPS lines: F on the dangling bonds in a stack of SiO₂ on Si(001)", "what_changes": "the site. The atom with the hole differs too, as each member says", "about": "These values are gathered from the members' own records, and the series may have further members that aren't given here. A pair of members is compared in the methods that have both. The methods disagree on it if two put it in opposite orders, each by more than any stated margin, and it's otherwise too close to tell if one is within that margin. Signs are counted likewise. A percentage is null where the mean size is within the margin. Agreement between methods doesn't show that they're right.", "quantities": [{"quantity": "the added atom's F 1s binding energy from the valence edge of Si, in eV, with the defect in charge 0", "methods_and_checks": ["XPS binding energies by ΔSCF in VASP 6.6.1, with plane waves to 420 eV and PAW potentials, in the screened hybrid HSE06, the meta-GGA r²SCAN and the GGA PBEsol, each self-consistent. A binding energy is the total energy with one core electron taken from one atom, less the ground state's, with the atoms held. The valence electrons relax about the hole. The hole is spherical and has no spin, and the other core electrons are frozen, so there are no multiplets, spin–orbit splittings, satellites or widths. The structures were relaxed beforehand in our DFT code's HSE06. The runs have the one k-point (¼, ¼, ¼). The electron leaves the cell, and the hole's periodic images are removed by this study's own solution of Komsa and Pasquarello's model, with the layers' calculated optical permittivities. That leaves a lone hole at its nearest interface, with the thick layer on each side going on for ever, and with any layer of under 8.5 Å between them as it is. No layer has free carriers. The defect has the lowest form that a search found near its site, from starts that were built by rule or proposed by learned potentials. It's named as it was built, and its bonds show what it became. Only a few of the added and near atoms have a hole. Most near ones were picked for a bond to an added atom or for the largest change of their potential in our DFT code, so they aren't typical. Each charge has the spin that a search for lower electronic states found in our DFT code, and keeps it with the hole. Of the charges that stayed at the defect, those given are up to three that HSE06 has lowest as the Fermi level crosses the gap of Si, with the one at its top, and the neutral one of a bare O vacancy. None under −4 was tried, and those over +4 only for some impurities and added protons. The defect's own images are removed by that model too, with static permittivities, and its cell is lined up with the clean stack at the far atoms. Each binding energy is calculated as a difference from the same line in a gas, and put on an absolute scale by the measured F 1s at 694.23 eV in HF (as given in Huang, J. Chem. Theory Comput., 20, 7990, 2024). A shift uses no measured value. The valence edge of Si is its bulk's, at the layer's middle in the clean stack, in each functional's own bands, and a crystal's includes spin–orbit coupling. Its distance from this cell's last filled level is our DFT code's, with r²SCAN's for PBEsol. A measurement from the Fermi level is higher by that level's height over the edge. Against measurements, this study's HSE06 values (r²SCAN's at metals) were off on average by 0.32 eV (28.4%) in 55 shifts of atoms at interfaces or defects (with the right sign in 50 of the 51 of 0.3 eV or more), 0.33 eV (12.1%) in 16 shifts between layers (with the right sign in 16 of the 16 of 0.3 eV or more) and 0.42 eV (42% of a typical shift of 1 eV) in 38 lines counted from another element's or from a metal's Fermi level. Our marks are 25% with nine right signs in ten for each of the first two groups, and 0.5 eV for the third. By those, the first misses. Without GeO₂'s values, whose miss led us to change Ge's PAW file, the first group was 0.29 eV (26.6%) off, and the first misses. 49 more measured values have no calculated one. A measured peak's assignment to a bonding is itself often inferred, and some were measured on another shell, as Ga's and Ge's 3d. As a test of the frozen core, HSE06's shifts between gas molecules were set against all-electron ΔSCF in PySCF: F 1s was, on average over 9 shifts, 0.05 eV (3%) off, mostly too large. Each value is one atom's, in one small model, and atoms of one bonding differ by a few tenths of an eV in a glass. The core is frozen but for the hole."], "members": [{"member": "a dangling bond on Si, backed by three O, with F (built at H139), 2.9 Å into the amorphous SiO₂ from interface 1: F259, added, with bonds to one Si", "HSE06": 686.64, "r²SCAN": 686.99, "PBEsol": 687.09}, {"member": "a dangling bond on Si, backed by three Si (a model of the Pb1 centre), with F (built at H136), at interface 2: F259, added, with bonds to one Si", "HSE06": 684.97, "r²SCAN": 685.32, "PBEsol": 685.41}, {"member": "a dangling bond on Si, backed by three Si, with F (built at H137), at interface 2: F259, added, with bonds to one Si", "HSE06": 684.95, "r²SCAN": 685.31, "PBEsol": 685.4}, {"member": "a dangling bond on Si, backed by two Si and one O, with F (built at H133), 0.7 Å into the Si from interface 1: F259, added, with bonds to one Si", "HSE06": 685.25, "r²SCAN": 685.6, "PBEsol": 685.69}], "agreement": {"margin": 0.1, "all methods": {"on_each_member's_sign": {"agree": 4, "disagree": 0}, "on_each_pair's_order": {"agree": 5, "disagree": 0, "too_close_to_tell": 1}}, "r²SCAN against HSE06": {"on_each_member's_sign": {"agree": 4, "disagree": 0}, "on_each_pair's_order": {"agree": 5, "disagree": 0, "too_close_to_tell": 1}, "mean_difference": 0.352, "mean_absolute_difference_as_percent_of_the_mean_size": 0.1, "mean_absolute_difference_in_changes_between_members_as_percent_of_their_mean_size": 0.6}, "PBEsol against HSE06": {"on_each_member's_sign": {"agree": 4, "disagree": 0}, "on_each_pair's_order": {"agree": 5, "disagree": 0, "too_close_to_tell": 1}, "mean_difference": 0.445, "mean_absolute_difference_as_percent_of_the_mean_size": 0.1, "mean_absolute_difference_in_changes_between_members_as_percent_of_their_mean_size": 0.7}}}, {"quantity": "the change that the defect makes in an atom's O 1s binding energy, in eV, with the defect in charge 0", "methods_and_checks": ["XPS binding energies by ΔSCF in VASP 6.6.1, with plane waves to 420 eV and PAW potentials, in the screened hybrid HSE06, the meta-GGA r²SCAN and the GGA PBEsol, each self-consistent. A binding energy is the total energy with one core electron taken from one atom, less the ground state's, with the atoms held. The valence electrons relax about the hole. The hole is spherical and has no spin, and the other core electrons are frozen, so there are no multiplets, spin–orbit splittings, satellites or widths. The structures were relaxed beforehand in our DFT code's HSE06. The runs have the one k-point (¼, ¼, ¼). The electron leaves the cell, and the hole's periodic images are removed by this study's own solution of Komsa and Pasquarello's model, with the layers' calculated optical permittivities. That leaves a lone hole at its nearest interface, with the thick layer on each side going on for ever, and with any layer of under 8.5 Å between them as it is. No layer has free carriers. The defect has the lowest form that a search found near its site, from starts that were built by rule or proposed by learned potentials. It's named as it was built, and its bonds show what it became. Only a few of the added and near atoms have a hole. Most near ones were picked for a bond to an added atom or for the largest change of their potential in our DFT code, so they aren't typical. Each charge has the spin that a search for lower electronic states found in our DFT code, and keeps it with the hole. Of the charges that stayed at the defect, those given are up to three that HSE06 has lowest as the Fermi level crosses the gap of Si, with the one at its top, and the neutral one of a bare O vacancy. None under −4 was tried, and those over +4 only for some impurities and added protons. The defect's own images are removed by that model too, with static permittivities, and its cell is lined up with the clean stack at the far atoms. Each binding energy is calculated as a difference from the same line in a gas, and put on an absolute scale by the measured O 1s at 539.9 eV in H₂O (as given in Huang, J. Chem. Theory Comput., 20, 7990, 2024). A shift uses no measured value. The valence edge of Si is its bulk's, at the layer's middle in the clean stack, in each functional's own bands, and a crystal's includes spin–orbit coupling. Its distance from this cell's last filled level is our DFT code's, with r²SCAN's for PBEsol. A measurement from the Fermi level is higher by that level's height over the edge. Against measurements, this study's HSE06 values (r²SCAN's at metals) were off on average by 0.32 eV (28.4%) in 55 shifts of atoms at interfaces or defects (with the right sign in 50 of the 51 of 0.3 eV or more), 0.33 eV (12.1%) in 16 shifts between layers (with the right sign in 16 of the 16 of 0.3 eV or more) and 0.42 eV (42% of a typical shift of 1 eV) in 38 lines counted from another element's or from a metal's Fermi level. Our marks are 25% with nine right signs in ten for each of the first two groups, and 0.5 eV for the third. By those, the first misses. Without GeO₂'s values, whose miss led us to change Ge's PAW file, the first group was 0.29 eV (26.6%) off, and the first misses. 49 more measured values have no calculated one. A measured peak's assignment to a bonding is itself often inferred, and some were measured on another shell, as Ga's and Ge's 3d. Of the shifts in the first two groups, O's 12 were 0.50 eV (32.1%) off. As a test of the frozen core, HSE06's shifts between gas molecules were set against all-electron ΔSCF in PySCF: O 1s was, on average over 15 shifts, 0.02 eV (1%) off. Each value is one atom's, in one small model, and atoms of one bonding differ by a few tenths of an eV in a glass. The core is frozen but for the hole."], "members": [{"member": "a dangling bond on Si, backed by three O, with F (built at H139), 2.9 Å into the amorphous SiO₂ from interface 1: O176, 2.0 Å from the defect's centre, with bonds to two Si", "HSE06": 0.4, "r²SCAN": 0.38, "PBEsol": 0.37}, {"member": "a dangling bond on Si, backed by three Si (a model of the Pb1 centre), with F (built at H136), at interface 2: O215, 3.7 Å from the defect's centre, with bonds to two Si", "HSE06": -0.09, "r²SCAN": -0.08, "PBEsol": -0.08}, {"member": "a dangling bond on Si, backed by three Si, with F (built at H137), at interface 2: O227, 3.3 Å from the defect's centre, with bonds to two Si", "HSE06": -0.11, "r²SCAN": -0.1, "PBEsol": -0.09}, {"member": "a dangling bond on Si, backed by two Si and one O, with F (built at H133), 0.7 Å into the Si from interface 1: O181, 2.0 Å from the defect's centre, with bonds to two Si", "HSE06": 0.16, "r²SCAN": 0.16, "PBEsol": 0.15}], "agreement": {"margin": 0.1, "all methods": {"on_each_member's_sign": {"agree": 2, "disagree": 0, "too_close_to_tell": 2}, "on_each_pair's_order": {"agree": 5, "disagree": 0, "too_close_to_tell": 1}}, "r²SCAN against HSE06": {"on_each_member's_sign": {"agree": 2, "disagree": 0, "too_close_to_tell": 2}, "on_each_pair's_order": {"agree": 5, "disagree": 0, "too_close_to_tell": 1}, "mean_difference": 0.0, "mean_absolute_difference_as_percent_of_the_mean_size": 5.3, "mean_absolute_difference_in_changes_between_members_as_percent_of_their_mean_size": 5.6}, "PBEsol against HSE06": {"on_each_member's_sign": {"agree": 2, "disagree": 0, "too_close_to_tell": 2}, "on_each_pair's_order": {"agree": 5, "disagree": 0, "too_close_to_tell": 1}, "mean_difference": -0.0025, "mean_absolute_difference_as_percent_of_the_mean_size": 9.2, "mean_absolute_difference_in_changes_between_members_as_percent_of_their_mean_size": 9.6}}}, {"quantity": "the change that the defect makes in an atom's Si 2p binding energy, in eV, with the defect in charge 0", "methods_and_checks": ["XPS binding energies by ΔSCF in VASP 6.6.1, with plane waves to 420 eV and PAW potentials, in the screened hybrid HSE06, the meta-GGA r²SCAN and the GGA PBEsol, each self-consistent. A binding energy is the total energy with one core electron taken from one atom, less the ground state's, with the atoms held. The valence electrons relax about the hole. The hole is spherical and has no spin, and the other core electrons are frozen, so there are no multiplets, spin–orbit splittings, satellites or widths. The structures were relaxed beforehand in our DFT code's HSE06. The runs have the one k-point (¼, ¼, ¼). The electron leaves the cell, and the hole's periodic images are removed by this study's own solution of Komsa and Pasquarello's model, with the layers' calculated optical permittivities. That leaves a lone hole at its nearest interface, with the thick layer on each side going on for ever, and with any layer of under 8.5 Å between them as it is. No layer has free carriers. The defect has the lowest form that a search found near its site, from starts that were built by rule or proposed by learned potentials. It's named as it was built, and its bonds show what it became. Only a few of the added and near atoms have a hole. Most near ones were picked for a bond to an added atom or for the largest change of their potential in our DFT code, so they aren't typical. Each charge has the spin that a search for lower electronic states found in our DFT code, and keeps it with the hole. Of the charges that stayed at the defect, those given are up to three that HSE06 has lowest as the Fermi level crosses the gap of Si, with the one at its top, and the neutral one of a bare O vacancy. None under −4 was tried, and those over +4 only for some impurities and added protons. The defect's own images are removed by that model too, with static permittivities, and its cell is lined up with the clean stack at the far atoms. Each binding energy is calculated as a difference from the same line in a gas, and put on an absolute scale by the measured Si 2p at 107.3 eV in SiH₄ (as given in Ozaki, arXiv:1607.05544, 2016). A shift uses no measured value. The valence edge of Si is its bulk's, at the layer's middle in the clean stack, in each functional's own bands, and a crystal's includes spin–orbit coupling. Its distance from this cell's last filled level is our DFT code's, with r²SCAN's for PBEsol. A measurement from the Fermi level is higher by that level's height over the edge. Against measurements, this study's HSE06 values (r²SCAN's at metals) were off on average by 0.32 eV (28.4%) in 55 shifts of atoms at interfaces or defects (with the right sign in 50 of the 51 of 0.3 eV or more), 0.33 eV (12.1%) in 16 shifts between layers (with the right sign in 16 of the 16 of 0.3 eV or more) and 0.42 eV (42% of a typical shift of 1 eV) in 38 lines counted from another element's or from a metal's Fermi level. Our marks are 25% with nine right signs in ten for each of the first two groups, and 0.5 eV for the third. By those, the first misses. Without GeO₂'s values, whose miss led us to change Ge's PAW file, the first group was 0.29 eV (26.6%) off, and the first misses. 49 more measured values have no calculated one. A measured peak's assignment to a bonding is itself often inferred, and some were measured on another shell, as Ga's and Ge's 3d. Of the shifts in the first two groups, Si's 36 were 0.20 eV (10.8%) off. As a test of the frozen core, HSE06's shifts between gas molecules were set against all-electron ΔSCF in PySCF: Si 2p was, on average over 5 shifts, 0.26 eV (12%) too large. Each value is one atom's, in one small model, and atoms of one bonding differ by a few tenths of an eV in a glass. The core is frozen but for the hole."], "members": [{"member": "a dangling bond on Si, backed by three O, with F (built at H139), 2.9 Å into the amorphous SiO₂ from interface 1: Si138, bonded to the added F, with bonds to three O and one F", "HSE06": 1.06, "r²SCAN": 1.04, "PBEsol": 0.97}, {"member": "a dangling bond on Si, backed by three Si (a model of the Pb1 centre), with F (built at H136), at interface 2: Si7, bonded to the added F, with bonds to three Si and one F", "HSE06": 1.03, "r²SCAN": 1.01, "PBEsol": 0.93}, {"member": "a dangling bond on Si, backed by three Si, with F (built at H137), at interface 2: Si1, bonded to the added F, with bonds to three Si and one F", "HSE06": 1.01, "r²SCAN": 1.0, "PBEsol": 0.92}, {"member": "a dangling bond on Si, backed by two Si and one O, with F (built at H133), 0.7 Å into the Si from interface 1: Si128, bonded to the added F, with bonds to two Si, one F and one O", "HSE06": 0.85, "r²SCAN": 0.83, "PBEsol": 0.76}], "agreement": {"margin": 0.1, "all methods": {"on_each_member's_sign": {"agree": 4, "disagree": 0}, "on_each_pair's_order": {"agree": 3, "disagree": 0, "too_close_to_tell": 3}}, "r²SCAN against HSE06": {"on_each_member's_sign": {"agree": 4, "disagree": 0}, "on_each_pair's_order": {"agree": 3, "disagree": 0, "too_close_to_tell": 3}, "mean_difference": -0.0175, "mean_absolute_difference_as_percent_of_the_mean_size": 1.8, "mean_absolute_difference_in_changes_between_members_as_percent_of_their_mean_size": 4.6}, "PBEsol against HSE06": {"on_each_member's_sign": {"agree": 4, "disagree": 0}, "on_each_pair's_order": {"agree": 3, "disagree": 0, "too_close_to_tell": 3}, "mean_difference": -0.0925, "mean_absolute_difference_as_percent_of_the_mean_size": 9.4, "mean_absolute_difference_in_changes_between_members_as_percent_of_their_mean_size": 4.6}}}]}